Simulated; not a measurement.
{"series": "A metal's adatom takes a ligand from the terrace and desorbs (the metal and its face: Ta on Ta(110); the atoms of that element that it already has: 1; its other ligands, which are O atoms: 0; the atoms of that element on the cell's terrace: 4)", "what_changes": "the element that it takes", "about": "These values are gathered from the members' own records, and the series may have further members that aren't given here. A pair of members is compared in the methods that have both. The methods disagree on it if two put it in opposite orders, each by more than any stated margin, and it's otherwise too close to tell if one is within that margin. Signs are counted likewise. A percentage is null where the mean size is within the margin. Agreement between methods doesn't show that they're right.", "quantities": [{"quantity": "the barrier to the ligand's uptake, from the lowest earlier minimum, in eV", "methods_and_checks": ["Plane-wave PAW DFT on slabs in the DFT code, with no zero-point terms. A learned potential proposed the structures, r²SCAN+rVV10 converged them, and any other method is a single point on those. This sort of step hasn't been checked against measurements. In a related check of 14 measured bonds of H, O, Cl and I atoms to metals, r²SCAN+rVV10 overbound by a mean 12% (28% in the four with a halogen), where RPBE erred by 5%. RPBE has no dispersion term, so can put a state that dispersion binds, as it does a large adsorbed molecule, far too high. The methods' agreement is therefore also counted without it. Each member's path starts from just one arrangement. So a difference of several tenths of an eV, or as much as a barrier itself, may only reflect the side from which the ligand comes, or a missed path."], "members": [{"member": "F", "note": "Its own record lists a doubt. It counts from a form of the surface 0.23 eV below the prepared one. The barrier counts from before a move of 3.3 Å to the path's start, whose own saddle wasn't located. Its path ends 0.67 eV above the lowest adsorbed product found. ", "r²SCAN+rVV10": 0.79, "rev-vdW-DF2": 0.69, "RPBE": 0.75}, {"member": "Cl", "note": "Its own record lists a doubt. Its saddle is very loose, or another motion's. It counts from a form of the surface 0.15 eV below the prepared one. At the barrier's saddle another adsorbed Cl moves most. The new bond forms over another saddle than the barrier's, which r²SCAN+rVV10 puts at +0.52 eV from the surface before the step.", "r²SCAN+rVV10": 0.61, "rev-vdW-DF2": 0.49, "RPBE": 0.2}, {"member": "Br", "note": "Its own record lists a doubt. The barrier's saddle is that of the approach across the terrace, with the new bond's atoms still 4.1 Å apart. Its path ends 0.28 eV above the lowest adsorbed product found.", "r²SCAN+rVV10": 0.58, "rev-vdW-DF2": 0.49, "RPBE": 0.49}], "agreement": {"margin": 0.03, "all methods but RPBE": {"on_each_member's_sign": {"agree": 3, "disagree": 0}, "on_each_pair's_order": {"agree": 2, "disagree": 0, "too_close_to_tell": 1}}, "all methods": {"on_each_member's_sign": {"agree": 3, "disagree": 0}, "on_each_pair's_order": {"agree": 2, "disagree": 0, "too_close_to_tell": 1}}, "rev-vdW-DF2 against r²SCAN+rVV10": {"on_each_member's_sign": {"agree": 3, "disagree": 0}, "on_each_pair's_order": {"agree": 2, "disagree": 0, "too_close_to_tell": 1}, "mean_difference": -0.103, "mean_absolute_difference_as_percent_of_the_mean_size": 15.7, "mean_absolute_difference_in_changes_between_members_as_percent_of_their_mean_size": 14.3}, "RPBE against r²SCAN+rVV10": {"on_each_member's_sign": {"agree": 3, "disagree": 0}, "on_each_pair's_order": {"agree": 2, "disagree": 0, "too_close_to_tell": 1}, "mean_difference": -0.18, "mean_absolute_difference_as_percent_of_the_mean_size": 27.3, "mean_absolute_difference_in_changes_between_members_as_percent_of_their_mean_size": 176.2}}}, {"quantity": "the reaction energy of the ligand's uptake, to the lowest adsorbed product found, in eV", "methods_and_checks": ["Plane-wave PAW DFT on slabs in the DFT code, with no zero-point terms. A learned potential proposed the structures, r²SCAN+rVV10 converged them, and any other method is a single point on those. This sort of step hasn't been checked against measurements. In a related check of 14 measured bonds of H, O, Cl and I atoms to metals, r²SCAN+rVV10 overbound by a mean 12% (28% in the four with a halogen), where RPBE erred by 5%. RPBE has no dispersion term, so can put a state that dispersion binds, as it does a large adsorbed molecule, far too high. The methods' agreement is therefore also counted without it."], "members": [{"member": "F", "note": "Its own record lists a doubt. It counts from a form of the surface 0.23 eV below the prepared one.", "r²SCAN+rVV10": -0.26, "rev-vdW-DF2": -0.41, "RPBE": -0.29}, {"member": "Cl", "note": "Its own record lists a doubt. It counts from a form of the surface 0.15 eV below the prepared one.", "r²SCAN+rVV10": 0.07, "rev-vdW-DF2": -0.08}, {"member": "Br", "note": "Its own record lists a doubt.", "r²SCAN+rVV10": 0.12, "rev-vdW-DF2": 0.0, "RPBE": -0.36}]}, {"quantity": "the desorption energy of the lowest adsorbed product found, in eV", "methods_and_checks": ["Plane-wave PAW DFT on slabs in the DFT code, with no zero-point terms. A learned potential proposed the structures, r²SCAN+rVV10 converged them, and any other method is a single point on those. This sort of step hasn't been checked against measurements. In a related check of 14 measured bonds of H, O, Cl and I atoms to metals, r²SCAN+rVV10 overbound by a mean 12% (28% in the four with a halogen), where RPBE erred by 5%. RPBE has no dispersion term, so can put a state that dispersion binds, as it does a large adsorbed molecule, far too high. The methods' agreement is therefore also counted without it."], "members": [{"member": "F", "note": "Its own record lists a doubt.", "r²SCAN+rVV10": 5.26, "rev-vdW-DF2": 5.11, "RPBE": 4.08}, {"member": "Cl", "note": "Its own record lists a doubt.", "r²SCAN+rVV10": 5.65, "rev-vdW-DF2": 5.67, "RPBE": 4.4}, {"member": "Br", "note": "Its own record lists a doubt.", "r²SCAN+rVV10": 5.78, "rev-vdW-DF2": 5.79, "RPBE": 4.44}], "agreement": {"margin": 0.03, "all methods but RPBE": {"on_each_member's_sign": {"agree": 3, "disagree": 0}, "on_each_pair's_order": {"agree": 3, "disagree": 0}}, "all methods": {"on_each_member's_sign": {"agree": 3, "disagree": 0}, "on_each_pair's_order": {"agree": 3, "disagree": 0}}, "rev-vdW-DF2 against r²SCAN+rVV10": {"on_each_member's_sign": {"agree": 3, "disagree": 0}, "on_each_pair's_order": {"agree": 3, "disagree": 0}, "mean_difference": -0.04, "mean_absolute_difference_as_percent_of_the_mean_size": 1.1, "mean_absolute_difference_in_changes_between_members_as_percent_of_their_mean_size": 32.7}, "RPBE against r²SCAN+rVV10": {"on_each_member's_sign": {"agree": 3, "disagree": 0}, "on_each_pair's_order": {"agree": 3, "disagree": 0}, "mean_difference": -1.26, "mean_absolute_difference_as_percent_of_the_mean_size": 22.6, "mean_absolute_difference_in_changes_between_members_as_percent_of_their_mean_size": 30.8}}}, {"quantity": "the reaction energy, to the product in the gas, in eV", "methods_and_checks": ["Plane-wave PAW DFT on slabs in the DFT code, with no zero-point terms. A learned potential proposed the structures, r²SCAN+rVV10 converged them, and any other method is a single point on those. This sort of step hasn't been checked against measurements. In a related check of 14 measured bonds of H, O, Cl and I atoms to metals, r²SCAN+rVV10 overbound by a mean 12% (28% in the four with a halogen), where RPBE erred by 5%. RPBE has no dispersion term, so can put a state that dispersion binds, as it does a large adsorbed molecule, far too high. The methods' agreement is therefore also counted without it."], "members": [{"member": "F", "note": "Its own record lists a doubt. It counts from a form of the surface 0.23 eV below the prepared one.", "r²SCAN+rVV10": 4.99, "rev-vdW-DF2": 4.7, "RPBE": 3.8}, {"member": "Cl", "note": "Its own record lists a doubt. It counts from a form of the surface 0.15 eV below the prepared one.", "r²SCAN+rVV10": 5.72, "rev-vdW-DF2": 5.59, "RPBE": 3.93}, {"member": "Br", "note": "Its own record lists a doubt.", "r²SCAN+rVV10": 5.9, "rev-vdW-DF2": 5.79, "RPBE": 4.08}], "agreement": {"margin": 0.03, "all methods but RPBE": {"on_each_member's_sign": {"agree": 3, "disagree": 0}, "on_each_pair's_order": {"agree": 3, "disagree": 0}}, "all methods": {"on_each_member's_sign": {"agree": 3, "disagree": 0}, "on_each_pair's_order": {"agree": 3, "disagree": 0}}, "rev-vdW-DF2 against r²SCAN+rVV10": {"on_each_member's_sign": {"agree": 3, "disagree": 0}, "on_each_pair's_order": {"agree": 3, "disagree": 0}, "mean_difference": -0.177, "mean_absolute_difference_as_percent_of_the_mean_size": 3.2, "mean_absolute_difference_in_changes_between_members_as_percent_of_their_mean_size": 19.8}, "RPBE against r²SCAN+rVV10": {"on_each_member's_sign": {"agree": 3, "disagree": 0}, "on_each_pair's_order": {"agree": 3, "disagree": 0}, "mean_difference": -1.6, "mean_absolute_difference_as_percent_of_the_mean_size": 28.9, "mean_absolute_difference_in_changes_between_members_as_percent_of_their_mean_size": 69.2}}}]}